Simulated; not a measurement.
{"formula": "Li3PtSc3O8", "space_group": "R-3m", "property": "spin–orbit splittings at the band edges", "method": {"name": "r²SCAN with spin–orbit coupling", "program": "dft", "known_error": "In our tests on 11 semiconductors with no atom heavier than tellurium, r²SCAN's split-off energies were typically 5% under the measured ones (in Carrier and Wei, arXiv:cond-mat/0403409), while its gaps are usually too narrow, and its spin splittings have had only one test against measurement (Sakano et al., arXiv:1205.3005)."}, "notes": ["The bands, and so the gap, were made self-consistent with spin–orbit coupling, with no atom moved.", "The crystal has an inversion, which with time reversal keeps every level twofold, so no band's spins are split.", "Coordinates of k are in the reciprocal axes of the conventional cell.", "The remaining notes are on the crystal's structure and ground state.", "In our tests on compounds of Rh, Ir, Pd, Pt or Au with oxygen or a halogen, the gap in r²SCAN was typically 30 to 50% narrower than HSE06's, which may itself be too wide.", "With spin–orbit coupling a gap in r²SCAN is usually too narrow, so it needn't be nearer the real one than the gap without."], "values": {"r²SCAN_gap_without_the_coupling_eV": 2.6, "r²SCAN_gap_with_the_coupling_eV": 2.46, "valence_top_at": "zone-boundary point k = (0, 0.5, 1)", "conduction_bottom_at": "zone-boundary point k = (0, 0.5, 1)", "valence_spin_splitting_meV": 0, "valence_spin_splitting_coefficient_α_eV_Å": 0, "conduction_spin_splitting_meV": 0, "conduction_spin_splitting_coefficient_α_eV_Å": 0}, "structure": {"cell": {"a": 6.17, "c": 14.624}, "sites": [["Li", "9d", 0.5, 0, 0.5], ["Pt", "3a", 0, 0, 0], ["Sc", "9e", 0.5, 0, 0], ["O", "6c", 0, 0, 0.2586], ["O", "18h", 0.1602, 0.8398, 0.076]], "relaxed_in": "r²SCAN", "starting_structure": "a calculated one from the Alexandria database"}, "ground_state": {"method": "r²SCAN", "program": "dft", "energy_above_hull_meV_per_atom": 58, "magnetic_order": "none"}, "notes_on_the_results": {"notes": ["Without the coupling, neither edge is a threefold level that lies clear of the other bands, so no split-off energy is given."]}, "run_times": {"this_property": ["r²SCAN+SOC single point with band energies (15 atoms, 4×4×4 k-mesh, with a search for the band edges over many further k-points): 8 s on 16 vCPUs (Intel Xeon)."]}}